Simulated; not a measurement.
{"material": "amorphous SiO₂/largely crystalline HfO₂ with an oxide layer of P, at 10.9×10¹⁴ cations/cm²", "family": "thinner and thicker dipole layers between amorphous silica and largely crystalline hafnia", "design": {"dopant": "P", "codopant": null, "share": 50, "cations": 12}, "added_cations_1e14_per_cm2": {"P": 10.88}, "method": "Learned potentials made this structure. NEP89 quenched the two films, and PET-MAD relaxed them, and then, with every mass set to 25 u, melted the middle of the stack at 5000 K, held it at 3200 K for 4.5 ps, cooled it to 1400 K in 9 ps and then to 100 K, and relaxed it. r²SCAN at 500 eV (PAW, Γ point, dipole correction) then relaxed it for up to 12 steps, towards 0.12 eV/Å. Atoms tagged 0 stayed where the potentials put them, and those tagged 2 moved as one body. The undoped stacks' and crystalline oxides' values were calculated beforehand in the DFT code, with the same PAW files. A threshold shift is the vacuum step of a blank, which is the same stack with a layer of HfO₂, less this stack's. In trials with P alone, at eight cations a cell, no chain of bonds joined the silica to the hafnia in 3 of 16 cells. The shift of such a cell is that of two separate faces with the oxide between them, and not of a bonded gate stack. The blank's layer has as many cations as this one. What HSE06 adds to the blank is taken from a blank with eight. No cell was tested for whether bonds still join the silica to the hafnia.", "check_against_measurements": "At this dose the method failed its check. With La, Al and Y, mean shifts from the blank were 0.37 V off, where predicting no shift gives 0.29, though the three came out in the measured order. From the stack with no layer, which wasn't the check's zero, they were 0.20 V off. The measured values were interpolated or scaled from other doses, and the other elements and quantities are unchecked at this one. No measured shift was compared for P.", "limits": "There is no silicon channel, gate metal or fixed charge, and the layer was put at the interface by hand. The potentials have no explicit long-range electrostatics. PET-MAD's energies favour large dipoles more than r²SCAN's do, so it probably exaggerates differences between layers. The slab's free faces can set its gap. The melt's height is fixed by an assumed volume for each oxide, which the added thickness mostly repeats.", "note": "This is one small glass. Its step scatters from glass to glass by 0.6 to 1.2 V, depending on the layer, so only the mean of many is a prediction. A state's shares are as the DFT code divides it among the atoms, and another division would give other shares.", "zero_of_the_shifts": "The blank only adds HfO₂ to HfO₂, which should shift nothing, yet its vacuum step lies 0.41 ± 0.05 V from that of the stack with no layer, for an unknown cause. So the zero of these shifts is unsure by about that much, and those from the blank were mostly more negative than the measured ones.", "threshold_shift_of_all_cells_V": {"mean": -1.039, "standard_error": 0.156, "cells": 119, "mean_from_the_stack_with_no_layer": -0.634}, "r2SCAN": {"vacuum_step_hafnia_less_silica_eV": 1.487, "slab_gap_eV": 2.564, "highest_filled_state_shares": {"Si": 0.0, "O": 0.95, "Hf": 0.05, "P": 0.0}, "lowest_empty_state_shares": {"Si": 0.25, "O": 0.63, "Hf": 0.01, "P": 0.11}, "threshold_shift_V": -3.15, "largest_force_left_eV_per_angstrom": 0.112, "dopants": {"P": {"effective_coordination_number": 3.8, "oxygen_bond_angstrom": 1.536, "share_of_its_oxygens_on_Si": 0.2, "share_of_its_oxygens_on_Hf": 0.54}}, "Si_O_Si_bridges": 44, "oxygens_on_one_Si": 8, "O_O_bonds": 0}, "structure_from_the_learned_potentials": {"cell_angstrom": [10.5, 10.5, 32.0], "elements": "Si O O Si O O O O O O O O O O Si O O O O Si O Si O Si O O O Si O O Si O Si Si O O O O O Si O O Si Si Si Si Si O O O O O O Si Si O O O Si Si Si Si O O O O O O Si Si O O O O O Hf O O Hf Hf O O O Hf Hf O Hf O Hf O O Hf O O O O O O O O O O Hf Hf O Hf O Hf Hf Hf O O Hf O O O O O O O O Hf O O O O O O Hf O O Hf O Hf Hf O Hf O Hf Hf Hf O O O O O P O O O P O P O P O P O O O O O P O O O O O P O O O P O O O O P O P O P P O O O", "tags": "011000001100101101111111010100100110011011101011111001101100001100000110122221121212221222111222221221211121111121112211121121211222111122212122111111111111111111111111111111111111111111", "positions_angstrom": [[5.218, 5.362, 7.888], [1.7, 6.077, 11.165], [8.079, 3.798, 9.252], [4.324, 3.213, 5.999], [1.137, 1.319, 5.815], [6.629, 0.207, 6.017], [0.399, 10.289, 7.969], [4.559, 6.758, 7.329], [1.637, 5.57, 8.653], [3.248, 1.874, 12.154], [2.836, 3.386, 5.357], [2.194, 7.564, 6.545], [0.998, 8.103, 9.656], [7.838, 1.337, 8.135], [1.579, 3.932, 8.911], [9.796, 6.032, 9.872], [4.456, 1.588, 6.128], [9.189, 9.096, 9.884], [5.722, 6.873, 11.67], [10.23, 1.089, 11.32], [5.365, 5.379, 9.506], [4.432, 9.8, 9.274], [3.654, 0.326, 10.199], [6.869, 2.967, 12.309], [0.028, 6.51, 5.397], [9.794, 7.947, 12.41], [10.154, 7.907, 7.55], [0.892, 6.5, 9.825], [5.563, 3.87, 5.123], [4.366, 4.037, 7.422], [2.674, 0.566, 11.412], [4.326, 9.26, 6.176], [7.028, 4.199, 5.825], [9.392, 4.721, 8.962], [7.679, 8.977, 15.992], [3.38, 8.829, 8.541], [7.637, 2.713, 6.033], [5.487, 8.95, 10.128], [5.597, 2.431, 13.194], [1.472, 2.885, 6.094], [4.064, 4.92, 11.814], [7.419, 8.831, 11.849], [5.893, 8.449, 11.597], [0.607, 7.782, 6.227], [2.51, 4.727, 11.518], [0.201, 0.11, 6.348], [8.958, 9.021, 11.508], [6.616, 4.448, 11.74], [1.194, 0.697, 10.823], [9.418, 1.568, 10.058], [4.146, 0.459, 14.21], [1.792, 2.91, 7.685], [9.182, 0.542, 6.036], [5.455, 5.394, 11.137], [8.024, 2.178, 9.545], [9.522, 5.233, 7.446], [7.092, 2.053, 10.935], [2.659, 9.853, 12.509], [10.381, 8.952, 8.782], [7.81, 1.194, 6.533], [5.103, 0.162, 6.569], [3.623, 8.076, 7.116], [0.051, 3.663, 9.322], [9.433, 10.443, 12.089], [5.194, 0.178, 8.177], [0.514, 9.245, 5.512], [6.644, 5.122, 7.12], [0.252, 3.848, 5.62], [9.777, 5.136, 5.859], [4.077, 1.944, 13.539], [2.428, 3.673, 10.272], [8.309, 4.967, 5.137], [9.167, 1.887, 22.174], [5.479, 8.418, 25.052], [5.48, 5.699, 24.868], [1.983, 6.953, 26.45], [1.982, 5.7, 24.868], [0.295, 6.555, 14.241], [9.059, 5.291, 22.538], [5.477, 1.698, 26.441], [6.012, 1.477, 22.296], [3.728, 0.405, 26.806], [1.959, 2.449, 22.544], [7.228, 9.536, 25.338], [0.23, 4.291, 25.355], [1.977, 3.173, 25.059], [9.037, 8.548, 22.442], [7.226, 2.845, 26.875], [8.976, 1.698, 26.444], [8.979, 3.176, 25.063], [0.599, 4.964, 20.905], [5.71, 6.138, 22.724], [7.192, 4.325, 23.068], [7.228, 8.1, 26.872], [1.973, 0.449, 24.854], [8.983, 5.704, 24.874], [8.976, 0.451, 24.855], [1.981, 8.42, 25.051], [9.343, 8.811, 20.423], [0.227, 2.844, 26.877], [5.478, 0.447, 24.854], [4.404, 4.303, 18.668], [3.729, 4.288, 25.348], [0.395, 1.208, 22.756], [0.152, 4.294, 23.305], [1.978, 4.786, 22.438], [3.731, 8.101, 26.87], [9.484, 10.265, 16.337], [5.612, 9.993, 22.558], [2.784, 5.048, 17.545], [5.101, 8.359, 19.276], [0.446, 1.122, 16.816], [5.48, 6.952, 26.45], [4.998, 5.704, 20.753], [1.0, 0.52, 20.985], [3.903, 4.187, 23.193], [7.226, 0.403, 26.811], [3.732, 5.656, 26.823], [3.802, 0.222, 22.927], [8.498, 4.342, 20.753], [2.921, 6.482, 18.936], [3.73, 9.536, 25.334], [4.969, 7.954, 22.228], [2.654, 6.552, 21.946], [7.23, 5.657, 26.828], [4.425, 6.108, 16.522], [8.98, 8.422, 25.06], [0.006, 9.737, 23.162], [7.49, 2.66, 21.458], [5.48, 3.172, 25.056], [0.237, 5.657, 26.831], [1.976, 1.698, 26.442], [7.385, 9.472, 23.287], [3.958, 2.182, 22.194], [3.531, 7.486, 20.453], [6.23, 2.317, 17.478], [0.231, 9.538, 25.336], [0.224, 0.403, 26.811], [8.982, 6.955, 26.456], [10.133, 4.718, 19.321], [7.229, 4.29, 25.353], [3.445, 1.173, 20.467], [3.727, 2.846, 26.872], [0.234, 8.101, 26.87], [7.519, 6.849, 22.446], [8.293, 3.06, 13.28], [9.914, 7.677, 13.986], [9.292, 6.681, 19.063], [3.126, 3.943, 20.777], [5.763, 4.884, 14.692], [2.249, 0.286, 20.148], [5.032, 9.228, 12.728], [9.636, 2.419, 13.818], [2.942, 2.728, 14.488], [7.326, 7.65, 15.42], [2.11, 4.825, 15.435], [6.301, 9.231, 19.367], [7.513, 8.396, 18.792], [10.449, 2.192, 12.51], [7.058, 6.425, 16.403], [8.24, 0.766, 17.463], [5.438, 3.285, 20.785], [3.763, 9.534, 13.612], [9.784, 8.92, 17.914], [0.252, 3.309, 14.59], [7.53, 1.746, 19.634], [1.792, 4.248, 12.911], [10.08, 8.996, 14.757], [1.124, 1.95, 17.939], [2.598, 9.311, 20.162], [6.118, 10.482, 18.453], [0.872, 5.172, 17.911], [5.598, 6.012, 15.604], [1.804, 0.692, 18.692], [8.345, 7.227, 14.315], [5.88, 7.482, 14.802], [9.302, 1.263, 14.687], [4.491, 4.325, 20.167], [10.089, 6.965, 22.567], [9.084, 8.174, 19.06], [6.628, 9.7, 20.762], [1.813, 3.831, 14.394], [7.022, 1.356, 18.232], [2.224, 2.877, 17.484], [3.335, 8.55, 14.578], [0.094, 2.665, 18.821]]}, "structure_after_r2SCAN": {"cell_angstrom": [10.5, 10.5, 32.0], "elements": "Si O O Si O O O O O O O O O O Si O O O O Si O Si O Si O O O Si O O Si O Si Si O O O O O Si O O Si Si Si Si Si O O O O O O Si Si O O O Si Si Si Si O O O O O O Si Si O O O O O Hf O O Hf Hf O O O Hf Hf O Hf O Hf O O Hf O O O O O O O O O O Hf Hf O Hf O Hf Hf Hf O O Hf O O O O O O O O Hf O O O O O O Hf O O Hf O Hf Hf O Hf O Hf Hf Hf O O O O O P O O O P O P O P O P O O O O O P O O O O O P O O O P O O O O P O P O P P O O O", "tags": "011000001100101101111111010100100110011011101011111001101100001100000110122221121212221222111222221221211121111121112211121121211222111122212122111111111111111111111111111111111111111111", "positions_angstrom": [[5.218, 5.362, 7.888], [1.785, 6.121, 11.105], [8.158, 3.776, 9.232], [4.324, 3.213, 5.999], [1.137, 1.319, 5.815], [6.629, 0.207, 6.017], [0.399, 10.289, 7.969], [4.559, 6.758, 7.329], [1.638, 5.619, 8.597], [3.47, 1.937, 12.062], [2.836, 3.386, 5.357], [2.194, 7.564, 6.545], [0.999, 8.14, 9.663], [7.838, 1.337, 8.135], [1.648, 3.984, 8.886], [9.827, 6.056, 9.855], [4.456, 1.588, 6.128], [9.121, 9.087, 9.786], [6.056, 6.888, 11.618], [10.387, 1.129, 11.173], [5.408, 5.414, 9.488], [4.504, 9.733, 9.264], [3.825, 0.219, 10.281], [6.993, 2.984, 12.298], [0.028, 6.51, 5.397], [9.718, 7.859, 12.188], [10.154, 7.907, 7.55], [0.916, 6.528, 9.81], [5.563, 3.87, 5.123], [4.366, 4.037, 7.422], [2.796, 0.646, 11.389], [4.326, 9.26, 6.176], [7.028, 4.199, 5.825], [9.45, 4.727, 8.974], [7.787, 8.943, 15.668], [3.38, 8.829, 8.541], [7.637, 2.713, 6.033], [5.591, 8.818, 10.003], [5.749, 2.431, 13.184], [1.472, 2.885, 6.094], [4.162, 5.098, 11.789], [7.431, 9.11, 11.834], [5.987, 8.476, 11.533], [0.607, 7.782, 6.227], [2.637, 4.794, 11.445], [0.201, 0.11, 6.348], [8.978, 9.074, 11.422], [6.696, 4.413, 11.636], [1.384, 0.878, 10.68], [9.53, 1.522, 9.908], [4.321, 0.446, 14.104], [1.792, 2.91, 7.685], [9.182, 0.542, 6.036], [5.586, 5.447, 11.116], [8.107, 2.16, 9.534], [9.522, 5.233, 7.446], [7.254, 2.023, 10.955], [2.619, 10.005, 12.546], [10.381, 8.952, 8.782], [7.81, 1.194, 6.533], [5.103, 0.162, 6.569], [3.623, 8.076, 7.116], [0.143, 3.715, 9.383], [9.716, 10.402, 11.935], [5.194, 0.178, 8.177], [0.514, 9.245, 5.512], [6.644, 5.122, 7.12], [0.252, 3.848, 5.62], [9.777, 5.136, 5.859], [4.228, 1.957, 13.497], [2.616, 3.772, 10.164], [8.309, 4.967, 5.137], [9.281, 1.772, 21.682], [5.684, 8.22, 24.609], [5.685, 5.501, 24.425], [2.187, 6.756, 26.006], [2.186, 5.502, 24.425], [0.39, 6.425, 13.86], [9.283, 5.143, 22.106], [5.682, 1.5, 25.998], [6.178, 1.386, 21.889], [3.932, 0.207, 26.363], [2.105, 2.315, 22.091], [7.433, 9.338, 24.895], [0.434, 4.093, 24.912], [2.181, 2.975, 24.616], [9.262, 8.382, 22.117], [7.43, 2.648, 26.432], [9.18, 1.5, 26.001], [9.183, 2.979, 24.62], [0.641, 4.89, 20.56], [5.928, 6.025, 22.324], [7.386, 4.152, 22.614], [7.433, 7.902, 26.428], [2.177, 0.252, 24.411], [9.188, 5.506, 24.431], [9.18, 0.253, 24.412], [2.186, 8.222, 24.608], [9.464, 8.661, 20.082], [0.431, 2.647, 26.434], [5.682, 0.249, 24.411], [4.589, 4.255, 18.271], [3.933, 4.09, 24.905], [0.5, 1.124, 22.34], [0.322, 4.061, 22.871], [2.134, 4.687, 22.05], [3.935, 7.904, 26.427], [9.658, 10.176, 16.078], [5.813, 9.925, 22.168], [2.894, 5.026, 17.292], [5.229, 8.254, 18.836], [0.597, 1.062, 16.424], [5.684, 6.754, 26.007], [5.157, 5.621, 20.37], [1.119, 0.433, 20.566], [4.054, 4.041, 22.753], [7.43, 0.206, 26.368], [3.937, 5.459, 26.38], [3.976, 0.104, 22.461], [8.592, 4.255, 20.287], [3.047, 6.437, 18.632], [3.934, 9.339, 24.891], [5.166, 7.838, 21.81], [2.791, 6.467, 21.584], [7.434, 5.459, 26.385], [4.44, 6.159, 16.181], [9.184, 8.225, 24.617], [0.22, 9.622, 22.72], [7.599, 2.587, 21.033], [5.684, 2.974, 24.613], [0.442, 5.46, 26.388], [2.18, 1.5, 25.999], [7.576, 9.305, 22.843], [4.087, 2.052, 21.772], [3.697, 7.437, 20.155], [6.335, 2.156, 16.881], [0.435, 9.34, 24.893], [0.429, 0.206, 26.368], [9.186, 6.757, 26.013], [10.217, 4.599, 18.958], [7.433, 4.093, 24.91], [3.556, 1.119, 20.018], [3.931, 2.648, 26.428], [0.438, 7.903, 26.427], [7.733, 6.695, 22.056], [8.401, 3.151, 13.238], [9.982, 7.548, 13.744], [9.377, 6.577, 18.645], [3.21, 3.943, 20.31], [5.806, 4.895, 14.407], [2.376, 0.2, 19.749], [4.922, 9.156, 12.529], [9.737, 2.428, 13.67], [3.026, 2.696, 14.382], [7.407, 7.604, 15.173], [2.226, 4.884, 15.174], [6.4, 9.162, 18.932], [7.65, 8.345, 18.398], [10.477, 2.286, 12.309], [7.057, 6.412, 16.159], [8.384, 0.699, 17.093], [5.515, 3.19, 20.399], [3.782, 9.565, 13.545], [9.933, 8.833, 17.589], [0.366, 3.278, 14.446], [7.513, 1.725, 19.149], [1.898, 4.149, 12.736], [10.205, 8.86, 14.484], [1.269, 1.862, 17.581], [2.754, 9.236, 19.782], [6.221, 10.376, 17.96], [0.98, 5.098, 17.574], [5.635, 6.026, 15.317], [1.93, 0.576, 18.278], [8.465, 7.06, 14.158], [5.985, 7.477, 14.495], [9.41, 1.191, 14.403], [4.616, 4.263, 19.777], [10.325, 6.801, 22.239], [9.195, 8.067, 18.714], [6.699, 9.691, 20.305], [1.913, 3.807, 14.24], [7.087, 1.266, 17.759], [2.355, 2.807, 17.132], [3.37, 8.59, 14.523], [0.228, 2.554, 18.459]]}, "run_times": ["melt and quench of 2 cells with the learned potential PET-MAD, 64 runs (186 atoms): 3,452 to 8,199 s each on 4 vCPUs (AMD EPYC, Intel Xeon).", "r²SCAN relaxation, 126 runs (186 atoms): 158 to 898 s each on 16 vCPUs (AMD EPYC, Intel Xeon).", "HSE06 single point, 4 runs (186 atoms): 742 to 1,096 s each on 16 vCPUs (AMD EPYC)."]}